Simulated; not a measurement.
{"material": "HfO2 with Cd on 9.38% of the cation sites and compensating vacancies on 4.69% of the O sites, stress-free", "series": ["HfO2 with 3 X on cation sites and 3 anion vacancies, in a cell of 32 formula units, stress-free: the element X changes", "Fluorite oxides with 3 Cd on cation sites and 3 anion vacancies, in a cell of 32 formula units, stress-free: the host changes", "HfO2 with n Cd on cation sites and n anion vacancies, in a cell of 32 formula units, stress-free: the number n changes"], "method": "Plane-wave PAW DFT in our DFT code, with static nuclei, in a neutral periodic cell of 32 formula units, Hf29Cd3O61. Structures were searched with the learned potential PET-MAD, which also proposed the steps, and relaxed on r²SCAN+rVV10's forces at the k-point (¼, ¼, ¼). Values in r²SCAN, PBEsol and LDA are each relaxed again in that functional, on its own lattice, and HSE06's are single points on the r²SCAN+rVV10 structures. Energies, gaps and charges are taken on four k-points that include Γ, after a search for lower electronic states, which also tries spin in the main method, and in the others if the gap is narrow. A gap is between the last filled and the first empty level there, a defect's included. The smooth cutoff is centred at 570 eV, or 510 eV in HSE06. The cell's edges are free and its angles held, but for the monoclinic phase's own. The polar phase's long axis is a, its polar and spacer layers alternate along b, and its polar axis is c. Space groups are those of the pure oxides. Each phase was tested for a plateau by relaxing its atoms further, towards 0.001 eV/Å, and then its cell if they moved, and any fall of over 0.5 meV per formula unit was kept. The cations are in one fixed quasi-random arrangement. Coordinations are Hoppe's effective ones, with their weighted bond lengths. PET-MAD tried each compensating vacancy or guest anion on each site in turn, separately in each stress-free phase. With several such vacancies that reaches only a few of their arrangements, so a phase's lowest one may lie several to tens of meV per formula unit under the one that is given. The search for the tetragonal phase leans against forms in which Hf and Zr lose their eighth bond, and of two searches for a sevenfold phase, one that keeps it whole is preferred to one that half collapses. Two cells' levels are lined up by the mean electrostatic potential at their O atoms. There is no vibrational, surface or interface energy.", "known_errors": ["The checks against measurements give mean differences, for r²SCAN+rVV10 unless another method is named. Our marks were set beforehand. A value's is in brackets, and changes between compositions or stresses have to be within 50% of their size, with 80% going the right way.", "The polar phase's lattice constants, against measured ones of HfO2 with Ce, Y or Zr and of ZrO2: 0.6% off on 16 values (mark 1%). This met our marks.", "The HSE06 gap, against a film of Hf0.5Zr0.5O2: 6% too high on 1 value (mark 10%). This met our marks.", "The tetragonal phase's energy over the monoclinic's at 0 K, against the heats of that change in hot HfO2 and ZrO2: 28% too high on 2 values (mark 30%); the change is 98% off. This missed our marks.", "Whether the dopants with which one lab found a high remanent polarisation (Y, La, Sr, Ba, Nd, Sm and Er) favour polar over monoclinic HfO2, at 6.25%, more than those with a low one (Al, Ga, In, Mg, Co and Ni): 42 of 42 pairs go the right way. This met our marks. The order within either group wasn't tested.", "Which way HfO2's phases move with more Y, Sr, Ba, Mg or Ce, against experiment: 5 of 6 go the right way. This met our marks. The wrong one is Mg's.", "Other dopants weren't checked, nor the effects of vacancies or strain.", "VASP's r²SCAN+rVV10 differs by 6% on 23 energies (of 36 meV per formula unit on average).", "In undoped crystals, on 33 energies (of 47 meV per formula unit on average), the differences from the RPA are 6% for r²SCAN+rVV10, 33% for r²SCAN, 13% for PBEsol, 35% for LDA and 50% for HSE06.", "A doped cell's stress-free phases are searched twice, the second time harder. So a lower form may remain.", "Another quasi-random arrangement of the dopants changed 84 energies between phases by 24% on average, and 28 meV per formula unit at most."], "doubts": ["Some of these results are doubtful; see the notes after them."], "energy_over_the_polar_phase_meV_per_formula_unit": {"monoclinic (P2₁/c)": {"r²SCAN+rVV10": -17.9, "r²SCAN": -35.2, "PBEsol": -32.8, "LDA": -19.8, "HSE06": -43.6, "methods_agree_on_the_sign": "yes"}, "antipolar orthorhombic (Pbca)": {"r²SCAN+rVV10": -12.6, "r²SCAN": -9.6, "PBEsol": -9.9, "LDA": -11.7, "HSE06": -7.6, "methods_agree_on_the_sign": "yes"}, "tetragonal (P4₂/nmc)": {"r²SCAN+rVV10": -10.9, "r²SCAN": -9.5, "PBEsol": -9.9, "LDA": -14.3, "HSE06": -12.3, "methods_agree_on_the_sign": "yes"}, "non-polar orthorhombic (Pbcn)": {"r²SCAN+rVV10": 161.1, "r²SCAN": 116.2, "PBEsol": 145.9, "HSE06": 96.1, "methods_agree_on_the_sign": "yes among these, but there is no value in LDA"}}, "lowest_of_these": {"r²SCAN+rVV10": "monoclinic", "r²SCAN": "monoclinic", "PBEsol": "monoclinic", "LDA": "monoclinic", "HSE06": "monoclinic"}, "r²SCAN+rVV10_over_the_polar_phase_in_two_other_quasi_random_arrangements_searched_once_meV_per_formula_unit": [{"monoclinic": -23.0, "antipolar": -35.3, "tetragonal": -47.9}, {"monoclinic": -30.1, "antipolar": -6.6, "tetragonal": -30.0}], "changes": {"from": "HfO2, stress-free", "the monoclinic (P2₁/c) phase's energy over the polar phase's, in meV per formula unit": {"r²SCAN+rVV10": 26.3, "r²SCAN": 26.5, "PBEsol": 28.0, "LDA": 29.8, "HSE06": 25.7, "methods_agree_on_the_sign": "yes"}, "the antipolar orthorhombic (Pbca) phase's energy over the polar phase's, in meV per formula unit": {"r²SCAN+rVV10": 7.2, "r²SCAN": 6.4, "PBEsol": 6.8, "LDA": 6.9, "HSE06": 5.8, "methods_agree_on_the_sign": "yes"}, "the tetragonal (P4₂/nmc) phase's energy over the polar phase's, in meV per formula unit": {"r²SCAN+rVV10": -92.2, "r²SCAN": -92.2, "PBEsol": -85.2, "LDA": -82.6, "HSE06": -89.5, "methods_agree_on_the_sign": "yes"}, "the non-polar orthorhombic (Pbcn) phase's energy over the polar phase's, in meV per formula unit": {"r²SCAN+rVV10": 95.2, "r²SCAN": 95.8, "PBEsol": 83.3, "HSE06": 100.2, "methods_agree_on_the_sign": "yes among these, but there is no value in LDA"}, "the polar phase's gap, in eV": {"r²SCAN+rVV10": -1.62, "r²SCAN": -1.57, "PBEsol": -1.47, "LDA": -1.46, "HSE06": -1.69, "methods_agree_on_the_sign": "yes"}, "the polar phase's last filled and first empty levels, in eV": {"HSE06": [0.29, -1.4]}}, "phases": {"polar orthorhombic (Pca2₁)": {"search": "PET-MAD relaxed 379 starts, of which 211 kept this phase, and r²SCAN+rVV10 refined 15.", "r²SCAN+rVV10": {"a_b_c_A": [5.214, 5.04, 5.078], "volume_per_cation_site_A3": 33.36, "by_element": {"Cd": {"coordination": 5.6, "bond_A": 2.269, "bader_charge_e": 1.32}, "Hf": {"coordination": 6.5, "bond_A": 2.122, "bader_charge_e": 2.72}, "O": {"coordination": 3.4, "bond_A": 2.13, "bader_charge_e": -1.36}}, "mean_anion_shifts_from_fluorite_A": {"tetragonal_along_a": 0.308, "polar_along_c": 0.244, "antipolar_along_c": 0.25}, "rms_shift_from_the_pure_phase_A": 0.18}, "r²SCAN": {"a_b_c_A": [5.231, 5.053, 5.094]}, "PBEsol": {"a_b_c_A": [5.209, 5.041, 5.078]}, "LDA": {"a_b_c_A": [5.16, 4.999, 5.033]}, "gap_eV": {"r²SCAN+rVV10": 3.36, "r²SCAN": 3.41, "PBEsol": 2.91, "LDA": 2.91, "HSE06": 4.45}, "lowest_sites_found": [{"what": "anion vacancy", "bonded_sites": ["Cd", "Hf", "Hf"], "nearest_dopant_A": 2.2, "nearest_vacancy_A": 2.8}, {"what": "anion vacancy", "bonded_sites": ["Cd", "Hf", "Hf"], "nearest_dopant_A": 2.0, "nearest_vacancy_A": 3.0}, {"what": "anion vacancy", "bonded_sites": ["Cd", "Cd", "Hf", "Hf"], "nearest_dopant_A": 2.1, "nearest_vacancy_A": 2.8}]}, "monoclinic (P2₁/c)": {"search": "PET-MAD relaxed 227 starts, of which 220 kept this phase, and r²SCAN+rVV10 refined 18.", "r²SCAN+rVV10": {"a_b_c_A": [5.291, 5.118, 5.171], "angles_deg": [90.0, 90.0, 99.0], "volume_per_cation_site_A3": 34.58, "by_element": {"Cd": {"coordination": 5.3, "bond_A": 2.258, "bader_charge_e": 1.32}, "Hf": {"coordination": 6.5, "bond_A": 2.116, "bader_charge_e": 2.71}, "O": {"coordination": 3.3, "bond_A": 2.123, "bader_charge_e": -1.35}}}, "r²SCAN": {"a_b_c_A": [5.313, 5.138, 5.178], "angles_deg": [90.0, 90.0, 99.1]}, "PBEsol": {"a_b_c_A": [5.294, 5.121, 5.17], "angles_deg": [90.0, 90.0, 99.3]}, "LDA": {"a_b_c_A": [5.244, 5.075, 5.129], "angles_deg": [90.0, 90.0, 99.3]}, "gap_eV": {"r²SCAN+rVV10": 3.56, "r²SCAN": 3.64, "PBEsol": 3.14, "LDA": 3.09, "HSE06": 4.67}, "last_filled_and_first_empty_levels'_shifts_from_the_polar_phase_eV": {"HSE06": [-0.12, 0.1]}, "lowest_sites_found": [{"what": "anion vacancy", "bonded_sites": ["Cd", "Hf", "Hf"], "nearest_dopant_A": 2.1, "nearest_vacancy_A": 2.8}, {"what": "anion vacancy", "bonded_sites": ["Cd", "Hf", "Hf"], "nearest_dopant_A": 2.0, "nearest_vacancy_A": 2.8}, {"what": "anion vacancy", "bonded_sites": ["Cd", "Hf", "Hf"], "nearest_dopant_A": 2.1, "nearest_vacancy_A": 6.4}]}, "antipolar orthorhombic (Pbca)": {"search": "PET-MAD relaxed 243 starts, of which 227 kept this phase, and r²SCAN+rVV10 refined 14.", "r²SCAN+rVV10": {"a_b_c_A": [5.181, 5.023, 5.097], "volume_per_cation_site_A3": 33.16, "by_element": {"Cd": {"coordination": 5.8, "bond_A": 2.29, "bader_charge_e": 1.33}, "Hf": {"coordination": 6.6, "bond_A": 2.126, "bader_charge_e": 2.72}, "O": {"coordination": 3.4, "bond_A": 2.134, "bader_charge_e": -1.36}}}, "r²SCAN": {"a_b_c_A": [5.193, 5.039, 5.111]}, "PBEsol": {"a_b_c_A": [5.18, 5.022, 5.096]}, "LDA": {"a_b_c_A": [5.136, 4.978, 5.05]}, "gap_eV": {"r²SCAN+rVV10": 3.61, "r²SCAN": 3.62, "PBEsol": 3.08, "LDA": 3.12, "HSE06": 4.7}, "last_filled_and_first_empty_levels'_shifts_from_the_polar_phase_eV": {"HSE06": [-0.1, 0.14]}, "lowest_sites_found": [{"what": "anion vacancy", "bonded_sites": ["Cd", "Hf", "Hf"], "nearest_dopant_A": 2.1, "nearest_vacancy_A": 4.7}, {"what": "anion vacancy", "bonded_sites": ["Cd", "Hf", "Hf"], "nearest_dopant_A": 2.0, "nearest_vacancy_A": 3.4}, {"what": "anion vacancy", "bonded_sites": ["Cd", "Cd", "Hf", "Hf"], "nearest_dopant_A": 2.2, "nearest_vacancy_A": 3.4}]}, "tetragonal (P4₂/nmc)": {"search": "PET-MAD relaxed 243 starts, of which 213 kept this phase, and r²SCAN+rVV10 refined 18.", "r²SCAN+rVV10": {"a_b_c_A": [5.13, 5.087, 5.087], "volume_per_cation_site_A3": 33.19, "by_element": {"Cd": {"coordination": 5.6, "bond_A": 2.282, "bader_charge_e": 1.35}, "Hf": {"coordination": 6.6, "bond_A": 2.131, "bader_charge_e": 2.73}, "O": {"coordination": 3.4, "bond_A": 2.14, "bader_charge_e": -1.36}}, "rms_shift_from_the_pure_phase_A": 0.35, "share_of_Hf_and_Zr_with_eight_bonds_of_those_that_vacancies_allow": 0.5}, "r²SCAN": {"a_b_c_A": [5.146, 5.109, 5.104]}, "PBEsol": {"a_b_c_A": [5.128, 5.085, 5.087]}, "LDA": {"a_b_c_A": [5.08, 5.039, 5.043]}, "gap_eV": {"r²SCAN+rVV10": 4.02, "r²SCAN": 4.08, "PBEsol": 3.46, "LDA": 3.49, "HSE06": 5.11}, "last_filled_and_first_empty_levels'_shifts_from_the_polar_phase_eV": {"HSE06": [-0.05, 0.61]}, "lowest_sites_found": [{"what": "anion vacancy", "bonded_sites": ["Cd", "Hf", "Hf", "Hf"], "nearest_dopant_A": 2.1, "nearest_vacancy_A": 3.3}, {"what": "anion vacancy", "bonded_sites": ["Cd", "Hf", "Hf", "Hf"], "nearest_dopant_A": 2.1, "nearest_vacancy_A": 3.3}, {"what": "anion vacancy", "bonded_sites": ["Cd", "Hf", "Hf", "Hf"], "nearest_dopant_A": 2.1, "nearest_vacancy_A": 5.7}]}, "non-polar orthorhombic (Pbcn)": {"search": "PET-MAD relaxed 451 starts, of which 133 kept this phase, and r²SCAN+rVV10 refined 18.", "r²SCAN+rVV10": {"a_b_c_A": [5.677, 4.943, 5.23], "volume_per_cation_site_A3": 36.69, "by_element": {"Cd": {"coordination": 4.9, "bond_A": 2.231, "bader_charge_e": 1.33}, "Hf": {"coordination": 5.6, "bond_A": 2.07, "bader_charge_e": 2.72}, "O": {"coordination": 2.9, "bond_A": 2.079, "bader_charge_e": -1.36}}}, "r²SCAN": {"a_b_c_A": [5.756, 4.923, 5.268]}, "PBEsol": {"a_b_c_A": [5.704, 4.935, 5.238]}, "gap_eV": {"r²SCAN+rVV10": 3.37, "r²SCAN": 3.47, "PBEsol": 3.04, "HSE06": 4.46}, "last_filled_and_first_empty_levels'_shifts_from_the_polar_phase_eV": {"HSE06": [-0.29, -0.29]}, "lowest_sites_found": [{"what": "anion vacancy", "bonded_sites": ["Cd", "Hf", "Hf"], "nearest_dopant_A": 2.2, "nearest_vacancy_A": 4.8}, {"what": "anion vacancy", "bonded_sites": ["Cd", "Hf", "Hf"], "nearest_dopant_A": 2.0, "nearest_vacancy_A": 4.8}, {"what": "anion vacancy", "bonded_sites": ["Cd", "Hf", "Hf"], "nearest_dopant_A": 2.0, "nearest_vacancy_A": 5.4}]}}, "r²SCAN+rVV10_structure_of_the_polar_phase": {"cell_A": [[10.428, 0.0, 0.0], [0.0, 10.081, 0.0], [0.0, 0.0, 10.156]], "fractional_positions": {"Cd": "0.0141 0.9997 0.0103; 0.2459 0.5043 0.2508; 0.5068 0.4930 0.5016", "Hf": "0.0166 0.0085 0.4903; 0.9868 0.2469 0.2423; 0.9826 0.2404 0.7468; 0.0186 0.5143 0.0017; 0.0022 0.5172 0.5055; 0.9855 0.7417 0.2520; 0.9788 0.7447 0.7524; 0.2368 0.0179 0.2499; 0.2277 0.0074 0.7534; 0.2571 0.2359 0.9847; 0.2718 0.2222 0.5070; 0.2336 0.5085 0.7457; 0.2661 0.7446 0.9986; 0.2470 0.7605 0.5242; 0.5148 0.0105 0.0008; 0.5195 0.9951 0.4998; 0.5040 0.2421 0.2613; 0.4856 0.2401 0.7537; 0.5144 0.5112 0.9952; 0.4931 0.7522 0.2435; 0.4861 0.7362 0.7460; 0.7431 0.0122 0.2434; 0.7354 0.0088 0.7518; 0.7696 0.2452 0.9978; 0.7699 0.2399 0.4974; 0.7269 0.5110 0.2452; 0.7312 0.5084 0.7510; 0.7691 0.7418 0.9965; 0.7591 0.7377 0.4995", "O": "0.1429 0.1553 0.1285; 0.1253 0.1648 0.3757; 0.1303 0.1378 0.6219; 0.1243 0.1542 0.8637; 0.0782 0.4073 0.1706; 0.0800 0.3993 0.6537; 0.1849 0.4112 0.9238; 0.1230 0.6685 0.1206; 0.1288 0.6306 0.3874; 0.1231 0.6415 0.6319; 0.1182 0.6411 0.8725; 0.0676 0.9210 0.2245; 0.1964 0.9316 0.4389; 0.0758 0.8981 0.6636; 0.1863 0.9037 0.9197; 0.3864 0.1439 0.1298; 0.3819 0.1018 0.3792; 0.3834 0.1014 0.6253; 0.3667 0.1006 0.8767; 0.3615 0.3592 0.3749; 0.3238 0.3412 0.6651; 0.4256 0.3425 0.9289; 0.3877 0.6145 0.1331; 0.3674 0.6112 0.6125; 0.3682 0.6058 0.8714; 0.3245 0.8605 0.1674; 0.4234 0.8184 0.4266; 0.3216 0.8431 0.6875; 0.4402 0.8389 0.9298; 0.6373 0.1489 0.1270; 0.6221 0.1329 0.3773; 0.6340 0.1423 0.6227; 0.6129 0.1456 0.8776; 0.5534 0.4108 0.1709; 0.6673 0.3818 0.4022; 0.5707 0.4043 0.6965; 0.6819 0.4136 0.9337; 0.6325 0.6470 0.1208; 0.6130 0.6442 0.3675; 0.6340 0.6465 0.6293; 0.6183 0.6474 0.8743; 0.5707 0.9180 0.1792; 0.6814 0.9033 0.4234; 0.5663 0.9073 0.6775; 0.6830 0.9158 0.9330; 0.8795 0.1152 0.1258; 0.8718 0.1065 0.3730; 0.8866 0.1030 0.6205; 0.8581 0.1208 0.8635; 0.8211 0.3487 0.1738; 0.9397 0.3466 0.4221; 0.8224 0.3475 0.6652; 0.9353 0.3474 0.9208; 0.8806 0.6059 0.1247; 0.8611 0.6036 0.3740; 0.8780 0.6065 0.6256; 0.8666 0.6019 0.8737; 0.8223 0.8412 0.1777; 0.9376 0.8306 0.4387; 0.8148 0.8424 0.6765; 0.9257 0.8344 0.9192"}}, "notes_on_the_results": {"doubts": ["The cell that is listed as tetragonal is so only on average. It has distorted with the cell's own period, and only 50% of the Hf and Zr that could have eight bonds keep them. An undistorted tetragonal phase would lie higher.", "In LDA, the Pbcn phase relaxed to a structure nearer to the cubic phase. It ended 0.34 Å rms from the pure cubic phase, with 3 atoms over 0.7 Å from its sites, and 16% of the way to the monoclinic phase."]}, "run_times": ["one phase's search with PET-MAD, and its r²SCAN+rVV10 relaxations in our DFT code, 20 runs (93 atoms): 828 to 10,350 s each on 8 vCPUs (AMD EPYC, Intel Xeon).", "tighter r²SCAN+rVV10 relaxations of the phases in our DFT code, 13 runs (93 atoms): 54 to 211 s each on 8 vCPUs (AMD EPYC, Intel Xeon).", "r²SCAN+rVV10 single points in our DFT code, with a search for lower electronic states and Bader charges (93 atoms): 796 s on 16 vCPUs (AMD EPYC).", "the phases, bands and saddle relaxed again in r²SCAN, in our DFT code, with steps from PET-MAD (93 atoms): 958 s on 8 vCPUs (AMD EPYC).", "tighter r²SCAN relaxations of the phases in our DFT code (93 atoms): 317 s on 8 vCPUs (AMD EPYC).", "r²SCAN single points in our DFT code, with a search for lower electronic states (93 atoms): 384 s on 16 vCPUs (Intel Xeon).", "the phases, bands and saddle relaxed again in PBEsol, in our DFT code, with steps from PET-MAD (93 atoms): 763 s on 8 vCPUs (AMD EPYC).", "tighter PBEsol relaxations of the phases in our DFT code (93 atoms): 210 s on 8 vCPUs (AMD EPYC).", "PBEsol single points in our DFT code, with a search for lower electronic states (93 atoms): 75 s on 16 vCPUs (AMD EPYC).", "the phases, bands and saddle relaxed again in LDA, in our DFT code, with steps from PET-MAD (93 atoms): 1,168 s on 8 vCPUs (AMD EPYC).", "tighter LDA relaxations of the phases in our DFT code (93 atoms): 137 s on 8 vCPUs (AMD EPYC).", "LDA single points in our DFT code, with a search for lower electronic states (93 atoms): 79 s on 16 vCPUs (AMD EPYC).", "HSE06 single points in our DFT code, with a search for lower electronic states (93 atoms): 67 s on one H200.", "r²SCAN+rVV10 single points in our DFT code, with a search for lower electronic states, 2 runs (93 atoms): 153 to 171 s each on 16 vCPUs (AMD EPYC)."]}